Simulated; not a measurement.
{"formula": "La2HAsO", "space_group": "I-4m2", "property": "spin–orbit splittings at the band edges", "method": {"name": "r²SCAN with spin–orbit coupling", "program": "dft", "known_error": "In our tests on 11 semiconductors with no atom heavier than tellurium, r²SCAN's split-off energies were typically 5% under the measured ones (in Carrier and Wei, arXiv:cond-mat/0403409), while its gaps are usually too narrow, and its spin splittings have had only one test against measurement (Sakano et al., arXiv:1205.3005)."}, "notes": ["The bands, and so the gap, were made self-consistent with spin–orbit coupling, with no atom moved.", "Coordinates of k are in the reciprocal axes of the conventional cell."], "caution": "Some of these results are doubtful; see the notes after them.", "values": {"r²SCAN_gap_without_the_coupling_eV": 0.24, "r²SCAN_gap_with_the_coupling_eV": 0.13, "valence_top_at": "zone-boundary point k = (0, 0, 1)", "conduction_bottom_at": "zone-boundary point k = (0, 0, 1)", "valence_spin_splitting_meV": 0, "valence_spin_splitting_coefficient_α_eV_Å": 0.07, "conduction_spin_splitting_meV": 0, "conduction_spin_splitting_coefficient_α_eV_Å": 0.08}, "structure": {"cell": {"a": 3.912, "c": 12.716}, "sites": [["La", "4e", 0, 0, 0.3603], ["H", "2c", 0, 0.5, 0.25], ["As", "2a", 0, 0, 0], ["O", "2d", 0, 0.5, 0.75]], "relaxed_in": "r²SCAN", "starting_structure": "a calculated one from the Alexandria database"}, "ground_state": {"method": "r²SCAN", "program": "dft", "energy_above_hull_meV_per_atom": 52, "magnetic_order": "none"}, "notes_on_the_results": {"notes": ["In so narrow a gap the coupling may have inverted the bands, which this calculation doesn't check.", "r²SCAN's gap with the coupling, 0.13 eV, is well under HSE06's with spin–orbit coupling, 0.35, which can make the spin splittings many times too large.", "Without the coupling, neither edge is a threefold level that lies clear of the other bands, so no split-off energy is given.", "Spins at the valence edge: the band's two branches lie within 1 meV of each other. Near the zone-boundary point k = (0, 0, 1) they part by 2αk, with a linear coefficient α of 0.07 eV Å across [0 0 1] and next to nothing along it. The two branches carry next to no spin.", "Spins at the conduction edge: the band's two branches lie within 1 meV of each other. Near the zone-boundary point k = (0, 0, 1) they part by 2αk, with a linear coefficient α of 0.08 eV Å across [0 0 1] and next to nothing along it. The spins turn the opposite way to k as k goes round the point, in Dresselhaus's pattern. Their component along any one axis makes up at most 50% of their squared length, with each direction of k weighted by its splitting squared. Rashba's pattern makes up 0% of the spins' squared length, with the same weights.", "The remaining notes are on the crystal's structure and ground state.", "In r²SCAN, a gap as narrow as this crystal's is often half the real one, or less."]}, "run_times": {"this_property": ["r²SCAN+SOC single point with band energies (5 atoms, 147 k-points, with a search for the band edges over many further k-points): 16 s on 16 vCPUs (Intel Xeon)."]}}